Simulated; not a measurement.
{"formula": "KCeO2", "space_group": "R-3m", "property": "altermagnetism and spin splitting", "method": {"name": "r²SCAN+U (U = 1 eV on Ce)", "program": "dft", "known_error": "Its classing of a given order agreed with a second analysis for all 137 antiferromagnets in our tests, so it is as sure as the calculated order and structure."}, "notes": ["These values belong to the calculated collinear order, which may well not be the real one, and another order would have others.", "The remaining notes are on the crystal's structure and ground state.", "In our tests on UO₂, CeO₂ and CeF₃, the gap in r²SCAN+U was about 1 to 3 eV too narrow (against the measured gaps in Chen and Kaltsoyannis, J. Phys. Chem. C 126, 11426, 2022; Lukens et al., Chemical Science, 2023; and Itoh et al., Journal of Luminescence, 2009).", "r²SCAN+U can choose the wrong magnetic order, or give one to a crystal that really has none."], "values": {"is_altermagnet": false, "largest_spin_moment_within_a_sphere_μB": 0.93}, "structure": {"cell": {"a": 3.66, "c": 18.636}, "sites": [["K", "3a", 0, 0, 0], ["Ce", "3b", 0, 0, 0.5], ["O", "6c", 0, 0, 0.2307]], "relaxed_in": "r²SCAN+U (U = 1 eV on Ce)", "starting_structure": "a calculated one from the Alexandria database"}, "ground_state": {"method": "r²SCAN+U", "program": "dft", "energy_above_hull_meV_per_atom": 0, "magnetic_order": "antiferromagnetic"}, "notes_on_the_results": {"notes": ["In the calculated order, spins are opposed in 2/3 of the Ce–Ce pairs at 3.66 Å. The real crystal's pattern can be another.", "It isn't an altermagnet, since a translation takes one spin's atoms to the other's, which makes the two spins' bands the same at every k-point. None of the orders that were searched is one."]}}